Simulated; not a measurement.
{"formula": "SrPd3O4", "space_group": "Pm-3n", "property": "vacancy", "of": {"defect": "O vacancy", "charge": 0}, "method": {"name": "r²SCAN supercell, relaxed in a fixed cell", "program": "dft", "known_error": "In 25 pure metals the vacancy's energy was 0.3 eV from the measured one on average and up to 1.1 eV off, and O's in twelve oxides 0.8 eV and up to 1.9; no alloy or metallic compound was checked, and of magnetic compounds only two oxides, whose O vacancies were 0.3 and 0.9 eV too high."}, "notes": ["It is in a supercell of 64 atoms that repeats every 10.1 Å.", "In the compound the chemical potential of O is at most its element's, and wherever it is lower, the vacancy costs less by as much."], "caution": "The crystal's structure or ground state is in some doubt; see the notes after the results.", "structure": {"cell": {"a": 5.844}, "sites": [["Sr", "2a", 0, 0, 0], ["Pd", "6c", 0.25, 0, 0.5], ["O", "8e", 0.25, 0.25, 0.25]], "relaxed_in": "r²SCAN", "starting_structure": "a measured one from the Crystallography Open Database"}, "values": {"formation_energy_with_its_atom_put_in_its_element_eV": 3.5, "the_same_with_no_atom_moved_eV": 3.71, "element_as": "O₂ molecules", "change_of_net_moment_muB": 0.0}, "ground_state": {"method": "r²SCAN", "program": "dft", "energy_above_hull_meV_per_atom": 0, "magnetic_order": "none"}, "notes_on_the_results": {"notes": ["Relaxing moves the nearest atoms: 3 Pd by 0.13 Å inwards.", "A learned potential (PET-OMat) gave DFT its first guess, and found no other low minimum by pushing the atoms around this vacancy.", "The remaining notes are on the crystal's structure and ground state.", "The ground state's bands, in r²SCAN, touch or overlap only slightly, and that functional can close a real gap."]}, "run_times": {"this_property": ["The learned potential PET-OMat, relaxations of a supercell with a vacancy (63 atoms, 1 defect position): 25 s on 16 vCPUs (Intel Xeon).", "r²SCAN relaxation in a fixed cell, 2 runs (3×3×3 k-mesh, 4 steps): 27 s (63 atoms) and 27 s (64 atoms) on 16 vCPUs (AMD EPYC).", "r²SCAN single point, 4 runs (63 atoms): from 26 s (3×3×3 k-mesh) to 90 s (6×6×6 k-mesh) on 16 vCPUs (AMD EPYC), summing to 3.5 min.", "r²SCAN single point, 2 runs (16 atoms): 7 s (108 k-points) and 18 s (864 k-points) on 4 vCPUs (AMD EPYC).", "Together these used 79 vCPU-minutes.", "Its runs, timed or not, include those on the perfect crystal, but not any shared ones behind its element's energy."]}}